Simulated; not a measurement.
{"material": "amorphous SiO₂/largely crystalline HfO₂ with an oxide layer of 75% Zr and 25% Ge", "family": "dipole layers between amorphous silica and largely crystalline hafnia", "design": {"dopant": "Zr", "codopant": "Ge", "share": 25}, "added_cations_1e14_per_cm2": {"Ge": 1.81, "Zr": 5.44}, "method": "Learned potentials made this structure. NEP89 quenched the two films, and PET-MAD relaxed them, and then, with every mass set to 25 u, melted the middle of the stack at 5000 K, held it at 3200 K for 4.5 ps, cooled it to 1400 K in 9 ps and then to 100 K, and relaxed it. r²SCAN at 500 eV (PAW, Γ point, dipole correction) then relaxed it for up to 12 steps, towards 0.12 eV/Å. Atoms tagged 0 stayed where the potentials put them, and those tagged 2 moved as one body. The undoped stacks' and crystalline oxides' values were calculated beforehand in the DFT code, with the same PAW files. A threshold shift is the vacuum step of a blank, which is the same stack with a layer of HfO₂, less this stack's.", "check_against_measurements": "This method missed its check: for six elements, differences between mean shifts were 0.32 V off, where 0.25 was allowed and predicting no change gives 0.44. That supports a large change's direction, and not its size. The other quantities are unchecked. No measured shift was compared for Ge. No measured shift was compared for Zr.", "limits": "There is no silicon channel, gate metal or fixed charge, and the layer was put at the interface by hand. The potentials have no explicit long-range electrostatics. PET-MAD's energies favour large dipoles more than r²SCAN's do, so it probably exaggerates differences between layers. The slab's free faces can set its gap. The melt's height is fixed by an assumed volume for each oxide, which the added thickness mostly repeats.", "note": "This is one small glass. Its step scatters from glass to glass by 0.6 to 1.2 V, depending on the layer, so only the mean of many is a prediction. A state's shares are as the DFT code divides it among the atoms, and another division would give other shares.", "zero_of_the_shifts": "The blank only adds HfO₂ to HfO₂, which should shift nothing, yet its vacuum step lies 0.26 ± 0.05 V from that of the stack with no layer, for an unknown cause. So the zero of these shifts is unsure by about that much, and those from the blank were mostly more negative than the measured ones. This layer's mean shift is negative from the blank and positive from the stack with no layer, so the calculation doesn't show which way it moves a threshold.", "threshold_shift_of_all_cells_V": {"mean": -0.097, "standard_error": 0.07, "cells": 127, "mean_from_the_stack_with_no_layer": 0.168}, "r2SCAN": {"vacuum_step_hafnia_less_silica_eV": -1.019, "slab_gap_eV": 4.05, "highest_filled_state_shares": {"O": 0.96, "Si": 0.0, "Hf": 0.04, "Ge": 0.0, "Zr": 0.0}, "lowest_empty_state_shares": {"O": 0.32, "Si": 0.02, "Hf": 0.03, "Ge": 0.01, "Zr": 0.62}, "threshold_shift_V": 0.246, "largest_force_left_eV_per_angstrom": 0.044, "dopants": {"Ge": {"effective_coordination_number": 3.97, "oxygen_bond_angstrom": 1.757, "share_of_its_oxygens_on_Si": 0.12, "share_of_its_oxygens_on_Hf": 0.62}, "Zr": {"effective_coordination_number": 4.73, "oxygen_bond_angstrom": 2.052, "share_of_its_oxygens_on_Si": 0.48, "share_of_its_oxygens_on_Hf": 0.48}}, "Si_O_Si_bridges": 41, "oxygens_on_one_Si": 14, "O_O_bonds": 0}, "structure_from_the_learned_potentials": {"cell_angstrom": [10.5, 10.5, 29.0], "elements": "O O O O O O Si O O O O Si O Si O O O O O O Si Si O O O Si O O Si Si O O Si O O O Si Si O O O Si O Si O Si O O O O O Si Si Si O O Si Si O Si O Si O Si O O O Si O O O Si O O O Hf O O O Hf Hf Hf O O O Hf Hf O O O O O O O O O O O Hf O O Hf O Hf O Hf O O Hf Hf O O Hf O O Hf Hf Hf O O O O O Hf Hf Hf O O O O O O Hf O O O Hf Hf O O Hf Hf O O O Ge O Zr O O O O O O O Ge O O O O O Zr Zr Zr O O Zr Zr", "tags": "100011010110110101000100011010111101001101001011100110001101101100100010121122221211212212122221111112212112212121122112222121111212211211122212111111111111111111111111", "positions_angstrom": [[0.07, 6.289, 12.858], [0.661, 9.747, 8.068], [6.392, 0.08, 5.803], [7.056, 6.276, 7.693], [10.016, 0.994, 12.309], [6.933, 4.151, 9.738], [3.548, 4.322, 8.315], [2.155, 1.276, 12.224], [1.014, 5.761, 5.445], [1.082, 10.192, 10.515], [7.236, 8.648, 10.701], [2.032, 4.522, 5.744], [3.369, 7.092, 11.517], [6.038, 9.058, 9.667], [0.21, 8.219, 5.95], [8.486, 2.097, 9.362], [8.786, 9.761, 6.793], [3.561, 5.6, 9.339], [6.623, 9.384, 8.218], [3.448, 2.837, 8.962], [7.683, 5.137, 8.624], [3.589, 7.136, 9.92], [4.848, 4.446, 7.346], [6.923, 8.059, 5.868], [3.56, 4.6, 5.092], [10.271, 6.247, 9.449], [2.529, 5.686, 13.789], [0.083, 6.417, 7.857], [1.836, 9.656, 9.174], [8.781, 2.547, 7.818], [7.215, 10.174, 12.876], [0.894, 3.951, 12.537], [2.811, 1.593, 13.635], [2.469, 8.16, 9.271], [0.452, 0.403, 5.69], [9.061, 3.697, 11.358], [10.4, 6.648, 6.246], [6.131, 1.59, 6.371], [0.54, 4.93, 10.019], [9.204, 8.51, 12.436], [1.228, 3.154, 5.295], [0.173, 3.778, 11.093], [7.602, 1.926, 6.93], [0.953, 1.858, 6.256], [0.152, 7.458, 10.494], [5.069, 4.354, 5.739], [8.683, 6.008, 9.58], [5.022, 7.807, 9.569], [7.068, 2.106, 11.728], [2.431, 1.623, 6.866], [10.278, 2.245, 7.31], [0.816, 1.045, 11.353], [7.81, 2.996, 10.567], [3.51, 1.493, 8.058], [5.62, 2.829, 5.419], [5.017, 1.381, 7.524], [7.622, 8.684, 12.264], [6.214, 6.748, 14.328], [8.871, 6.285, 5.76], [0.948, 5.166, 13.647], [0.678, 2.377, 10.436], [7.275, 6.494, 6.101], [6.794, 7.547, 13.045], [0.07, 7.71, 12.108], [2.263, 4.556, 7.356], [8.531, 4.134, 7.686], [9.465, 0.101, 14.816], [10.399, 9.663, 6.623], [6.222, 5.468, 5.346], [3.064, 0.186, 8.867], [1.227, 8.593, 12.912], [7.186, 9.444, 6.682], [10.005, 7.804, 15.315], [4.077, 10.206, 23.895], [7.034, 0.957, 15.591], [9.26, 5.538, 19.426], [9.314, 2.559, 21.894], [7.574, 7.766, 23.85], [7.579, 10.208, 23.898], [5.825, 3.807, 23.478], [6.134, 3.049, 19.802], [7.576, 1.148, 22.373], [7.983, 3.979, 19.912], [7.464, 1.515, 20.281], [4.075, 2.513, 23.845], [0.778, 10.405, 18.746], [4.08, 6.393, 22.372], [9.326, 0.029, 22.084], [2.424, 6.472, 18.01], [4.074, 4.956, 23.903], [3.167, 8.898, 18.355], [2.32, 2.553, 21.893], [0.58, 4.953, 23.908], [9.322, 7.807, 21.892], [5.828, 0.03, 22.081], [0.668, 1.574, 20.129], [8.557, 2.293, 17.487], [4.815, 7.51, 14.804], [4.108, 5.076, 18.407], [7.623, 6.631, 20.14], [2.547, 2.988, 14.491], [5.829, 9.058, 23.47], [5.822, 2.556, 21.89], [3.594, 7.524, 16.713], [7.575, 4.958, 23.907], [9.182, 2.277, 19.536], [5.392, 10.422, 10.272], [0.57, 2.511, 23.848], [9.324, 3.808, 23.482], [4.426, 0.017, 18.65], [5.828, 5.277, 22.088], [4.019, 1.214, 20.244], [7.576, 6.396, 22.378], [2.408, 8.324, 15.276], [0.682, 2.261, 16.564], [2.33, 9.055, 23.471], [0.58, 6.39, 22.375], [2.622, 1.991, 16.437], [5.191, 7.029, 17.889], [2.336, 7.802, 21.886], [7.569, 2.514, 23.851], [4.084, 7.764, 23.843], [9.328, 5.281, 22.096], [2.129, 7.465, 19.735], [4.076, 1.144, 22.37], [2.56, 2.555, 19.755], [0.859, 8.925, 19.899], [9.358, 0.321, 18.761], [0.546, 6.244, 20.198], [0.585, 7.761, 23.842], [4.075, 6.601, 20.187], [2.328, 5.275, 22.085], [9.327, 9.059, 23.476], [3.874, 5.471, 16.29], [8.094, 8.872, 17.06], [0.578, 10.202, 23.901], [5.908, 7.531, 19.695], [0.665, 9.354, 14.942], [4.093, 3.841, 20.092], [2.324, 0.027, 22.082], [0.575, 1.143, 22.375], [2.326, 3.806, 23.478], [2.817, 3.483, 17.915], [5.829, 7.805, 21.886], [0.381, 9.942, 16.85], [5.694, 1.611, 16.452], [5.866, 9.416, 19.336], [4.037, 4.506, 14.635], [5.781, 1.669, 18.231], [5.911, 4.423, 18.362], [4.323, 0.439, 16.607], [4.4, 1.764, 13.296], [10.232, 3.91, 18.676], [2.464, 1.013, 18.305], [4.303, 9.544, 12.782], [8.664, 7.377, 16.346], [8.9, 2.884, 14.758], [2.211, 0.568, 14.769], [4.667, 2.909, 15.901], [7.347, 6.62, 15.461], [9.112, 6.057, 17.467], [3.286, 7.982, 13.291], [5.482, 0.522, 12.125], [8.552, 1.422, 13.566], [5.697, 5.27, 13.869], [0.346, 4.818, 15.097], [8.752, 0.277, 16.778], [9.836, 3.665, 16.442]]}, "structure_after_r2SCAN": {"cell_angstrom": [10.5, 10.5, 29.0], "elements": "O O O O O O Si O O O O Si O Si O O O O O O Si Si O O O Si O O Si Si O O Si O O O Si Si O O O Si O Si O Si O O O O O Si Si Si O O Si Si O Si O Si O Si O O O Si O O O Si O O O Hf O O O Hf Hf Hf O O O Hf Hf O O O O O O O O O O O Hf O O Hf O Hf O Hf O O Hf Hf O O Hf O O Hf Hf Hf O O O O O Hf Hf Hf O O O O O O Hf O O O Hf Hf O O Hf Hf O O O Ge O Zr O O O O O O O Ge O O O O O Zr Zr Zr O O Zr Zr", "tags": "100011010110110101000100011010111101001101001011100110001101101100100010121122221211212212122221111112212112212121122112222121111212211211122212111111111111111111111111", "positions_angstrom": [[0.194, 6.212, 12.781], [0.661, 9.747, 8.068], [6.392, 0.08, 5.803], [7.056, 6.276, 7.693], [10.049, 0.935, 12.205], [6.946, 4.141, 9.742], [3.548, 4.322, 8.315], [2.202, 1.235, 12.088], [1.014, 5.761, 5.445], [1.109, 10.098, 10.488], [7.32, 8.598, 10.623], [2.032, 4.522, 5.744], [3.41, 7.098, 11.444], [6.077, 8.998, 9.653], [0.21, 8.219, 5.95], [8.488, 2.076, 9.35], [8.786, 9.761, 6.793], [3.572, 5.582, 9.334], [6.623, 9.384, 8.218], [3.448, 2.837, 8.962], [7.683, 5.137, 8.624], [3.626, 7.125, 9.856], [4.848, 4.446, 7.346], [6.923, 8.059, 5.868], [3.56, 4.6, 5.092], [10.281, 6.198, 9.429], [2.672, 5.576, 13.647], [0.083, 6.417, 7.857], [1.864, 9.622, 9.134], [8.781, 2.547, 7.818], [7.312, 10.087, 12.804], [0.992, 3.871, 12.418], [2.875, 1.532, 13.486], [2.528, 8.14, 9.17], [0.452, 0.403, 5.69], [9.11, 3.665, 11.321], [10.4, 6.648, 6.246], [6.131, 1.59, 6.371], [0.546, 4.86, 9.932], [9.308, 8.439, 12.365], [1.228, 3.154, 5.295], [0.214, 3.704, 11.009], [7.602, 1.926, 6.93], [0.953, 1.858, 6.256], [0.239, 7.399, 10.436], [5.069, 4.354, 5.739], [8.691, 5.998, 9.582], [5.085, 7.737, 9.524], [7.121, 2.075, 11.717], [2.431, 1.623, 6.866], [10.278, 2.245, 7.31], [0.842, 0.985, 11.258], [7.835, 2.984, 10.557], [3.51, 1.493, 8.058], [5.62, 2.829, 5.419], [5.017, 1.381, 7.524], [7.729, 8.616, 12.18], [6.357, 6.601, 14.176], [8.871, 6.285, 5.76], [1.091, 5.077, 13.532], [0.691, 2.305, 10.326], [7.275, 6.494, 6.101], [6.911, 7.447, 12.918], [0.173, 7.637, 12.046], [2.263, 4.556, 7.356], [8.531, 4.134, 7.686], [9.629, 0.036, 14.704], [10.399, 9.663, 6.623], [6.222, 5.468, 5.346], [3.064, 0.186, 8.867], [1.336, 8.522, 12.82], [7.186, 9.444, 6.682], [10.108, 7.704, 15.156], [4.304, 10.02, 23.677], [7.206, 0.872, 15.37], [9.462, 5.402, 19.259], [9.541, 2.373, 21.676], [7.801, 7.58, 23.632], [7.807, 10.023, 23.68], [6.052, 3.621, 23.26], [6.355, 2.88, 19.589], [7.803, 0.962, 22.155], [8.181, 3.827, 19.737], [7.672, 1.345, 20.059], [4.302, 2.327, 23.627], [0.971, 10.238, 18.587], [4.307, 6.207, 22.154], [9.554, -0.157, 21.866], [2.621, 6.288, 17.826], [4.301, 4.77, 23.685], [3.359, 8.726, 18.172], [2.547, 2.367, 21.674], [0.807, 4.767, 23.69], [9.549, 7.621, 21.674], [6.056, -0.156, 21.862], [0.891, 1.419, 19.934], [8.714, 2.149, 17.337], [4.962, 7.369, 14.662], [4.326, 4.897, 18.197], [7.822, 6.468, 19.937], [2.611, 2.9, 14.372], [6.056, 8.872, 23.252], [6.05, 2.37, 21.672], [3.771, 7.354, 16.542], [7.802, 4.772, 23.689], [9.393, 2.132, 19.362], [5.399, 10.339, 10.268], [0.797, 2.325, 23.63], [9.551, 3.622, 23.264], [4.63, -0.157, 18.428], [6.055, 5.091, 21.87], [4.234, 1.025, 20.029], [7.804, 6.21, 22.16], [2.53, 8.212, 15.174], [0.821, 2.107, 16.412], [2.558, 8.869, 23.252], [0.808, 6.204, 22.157], [2.756, 1.844, 16.276], [5.389, 6.864, 17.687], [2.563, 7.616, 21.668], [7.796, 2.329, 23.632], [4.311, 7.578, 23.625], [9.555, 5.095, 21.877], [2.345, 7.303, 19.536], [4.304, 0.958, 22.152], [2.784, 2.38, 19.559], [1.054, 8.746, 19.717], [9.56, 0.177, 18.61], [0.774, 6.075, 19.996], [0.812, 7.575, 23.624], [4.297, 6.422, 19.976], [2.555, 5.089, 21.867], [9.555, 8.874, 23.257], [4.066, 5.302, 16.092], [8.2, 8.767, 16.884], [0.805, 10.016, 23.683], [6.116, 7.373, 19.484], [0.777, 9.246, 14.805], [4.321, 3.659, 19.88], [2.552, -0.159, 21.864], [0.803, 0.957, 22.157], [2.553, 3.621, 23.26], [2.987, 3.322, 17.734], [6.056, 7.62, 21.668], [0.524, 9.782, 16.715], [5.835, 1.459, 16.233], [6.054, 9.255, 19.146], [4.186, 4.348, 14.432], [5.96, 1.5, 18.007], [6.123, 4.238, 18.125], [4.524, 0.234, 16.381], [4.455, 1.782, 13.129], [10.414, 3.78, 18.486], [2.663, 0.833, 18.105], [4.408, 9.511, 12.797], [8.783, 7.263, 16.192], [9.034, 2.843, 14.63], [2.339, 0.458, 14.604], [4.792, 2.747, 15.708], [7.483, 6.476, 15.314], [9.271, 5.979, 17.328], [3.405, 7.914, 13.234], [5.573, 0.464, 12.093], [8.619, 1.359, 13.502], [5.851, 5.135, 13.688], [0.515, 4.729, 14.992], [8.92, 0.152, 16.65], [10.007, 3.553, 16.3]]}, "run_times": ["melt and quench of 2 cells with the learned potential PET-MAD, 64 runs (168 atoms): 2,061 to 4,903 s each on 4 vCPUs (AMD EPYC, Intel Xeon).", "r²SCAN relaxation, 128 runs (168 atoms): 101 to 600 s each on 16 vCPUs (AMD EPYC, Intel Xeon).", "HSE06 single point, 4 runs (168 atoms): 434 to 776 s each on 16 vCPUs (AMD EPYC, Intel Xeon)."]}